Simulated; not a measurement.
{"formula": "Nb8Pd", "space_group": "I4/mmm", "property": "electric field gradients and quadrupole couplings", "method": {"name": "r²SCAN", "program": "our DFT code", "known_error": "In our tests on 74 crystals, 83 quadrupole couplings of various elements lay typically 10% from the measured ones, and within 25% four times in five, though small ones can be far off."}, "notes": ["The gradients are for atoms at rest. Vzz is the tensor's principal value of largest size. A coupling is the size of eQVzz/h, for the isotope's tabulated quadrupole moment Q (Stone, IAEA, INDC(NDS)-0833, 2021). A site's number counts its element's sites in the structure's order.", "The gradient at Pd is what is left of large parts that cancel. In our repeats of gradients over 0.3 × 10²¹ V/m² that passed our other checks, our DFT code's and VASP's sizes differed by over a quarter at 3 of 36 sites of Pd and 12 of 55 of Pt."], "caution": "Some of these results are doubtful; see the notes after them.", "structure": {"cell": {"a": 9.73, "c": 3.358}, "sites": [["Nb", "8h", 0.3331, 0.3331, 0], ["Nb", "8i", 0.3304, 0, 0], ["Pd", "2a", 0, 0, 0]], "relaxed_in": "r²SCAN", "starting_structure": "a guess, made by putting other elements into another crystal's structure, and relaxing or resizing it with learned potentials"}, "values": {"sites": {"Nb1": {"Vzz_1e21_V_per_m2": -1.29, "asymmetry": 0.58, "Vzz_axis": "along c", "isotope": "93Nb", "quadrupole_coupling_size_MHz": 9.94, "highest_NQR_line_MHz": 1.61}, "Nb2": {"Vzz_1e21_V_per_m2": 4.47, "asymmetry": 0.06, "Vzz_axis": "at right angles to c", "isotope": "93Nb", "quadrupole_coupling_size_MHz": 34.6, "highest_NQR_line_MHz": 5.77}, "Pd": {"Vzz_1e21_V_per_m2": 8.4, "asymmetry": 0.0, "isotope": "105Pd", "quadrupole_coupling_size_MHz": 134, "highest_NQR_line_MHz": 40.2}}}, "ground_state": {"method": "r²SCAN", "program": "our DFT code", "energy_above_hull_meV_per_atom": 7, "magnetic_order": "none"}, "notes_on_the_results": {"notes": ["By Löwdin's projections, Nb1's d orbitals hold 4.28 electrons, and dxy + dx²−y² − (dxz + dyz)/2 − dz² is 0.00, with z along the axis of Vzz; Nb2's d orbitals hold 4.37 electrons, and dxy + dx²−y² − (dxz + dyz)/2 − dz² is −0.01, with z along the axis of Vzz. These counts move charge from anions to cations, so they compare only between sites with like neighbours, and to about 0.03 electron. A positive imbalance makes Vzz more positive, but uneven p orbitals, which aren't counted, often outweigh it.", "At Pd, a coarser mesh of k-points may change the gradient by up to a quarter, or by 0.04 × 10²¹ V/m² where it is small.", "The remaining notes are on the crystal's structure and ground state.", "An estimate puts this formula's other structure higher. It rests on a stored DFT result in our DFT code's r²SCAN+rVV10, shifted by a fit to the scale of our DFT code's r²SCAN. Only the shift depends on a structure that a learned potential relaxed."]}, "run_times": {"this_property": ["Our DFT code, r²SCAN single point with electric field gradients (9 atoms, 2,592 k-points): 11 s on 16 vCPUs (AMD EPYC).", "Our DFT code, r²SCAN single point with electric field gradients (9 atoms, 1,280 k-points): 17 s on 4 vCPUs (AMD EPYC).", "Our DFT code, r²SCAN single point (9 atoms, 648 k-points): 20 s on 4 vCPUs (AMD EPYC).", "Together these used 5.4 vCPU-minutes."]}}